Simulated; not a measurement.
{"formula": "Rb4V3F10", "space_group": "I4/mmm", "property": "band gap", "method": {"name": "HSE06, without phonons or spin–orbit coupling", "program": "dft", "known_error": "In our tests on 44 magnetic insulators of 3d metals, HSE06 missed the measured gap, mostly an edge of absorption, by 0.7 eV on average, and was usually too wide."}, "notes": ["Whether the gap is direct is judged in the zone of the magnetic cell, which is twice as large as the crystal's primitive cell and folds its bands.", "Excitations within a partly filled d shell can absorb light far below this gap.", "The remaining notes are on the crystal's structure and ground state.", "r²SCAN+U can choose the wrong magnetic order, or give one to a crystal that really has none."], "structure": {"cell": {"a": 4.185, "c": 30.558}, "sites": [["Rb", "4e", 0, 0, 0.2969], ["Rb", "4e", 0, 0, 0.4317], ["V", "2a", 0, 0, 0], ["V", "4e", 0, 0, 0.1375], ["F", "4c", 0, 0.5, 0], ["F", "4e", 0, 0, 0.0686], ["F", "4e", 0, 0, 0.2054], ["F", "8g", 0, 0.5, 0.1371]], "relaxed_in": "r²SCAN+U (U = 1 eV on V)", "starting_structure": "a calculated one from the Alexandria database"}, "values": {"band_gap_eV": 3.62, "gap_type": "direct", "least_direct_gap_eV": 3.62, "sizes_of_the_largest_moments_within_atomic_spheres_μB": {"V": 2.29}}, "ground_state": {"method": "r²SCAN+U", "program": "dft", "energy_above_hull_meV_per_atom": 0, "band_gap_eV": 2.74, "magnetic_order": "antiferromagnetic"}, "run_times": {"this_property": ["HSE06 single point with band energies (34 atoms, 20 k-points, bands at 6 k-points, spin-polarised): 64 s on 32 vCPUs (Intel Xeon)."]}}